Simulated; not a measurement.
{"material": "amorphous B₀.₉Si₀.₁O₁.₅₅ on 4H-SiC", "family": "amorphous insulators on GaN and silicon carbide", "design": {"channel": "4H-SiC", "host": "B", "guest": "Si", "share": 0.1, "nitrogen": 0}, "what": "one cell of amorphous B₀.₉Si₀.₁O₁.₅₅", "formula": "B46O79Si5", "method": "Quenched from the melt with the learned potential PET-MAD, which also gave the vibrations, and relaxed with its cell in r²SCAN (our DFT code). The gap with vibrations is from one snapshot, so its difference from the gap at rest is noisy. A gap is at Γ. It passes over one filled level for every 20 anions, and up to as many empty ones that are spread over fewer than ten atoms. The optical permittivity is from r²SCAN in VASP.", "check_against_measurements": {"summary": "Barriers for holes were compared with 18 photoemission values from three groups, mostly of simple oxides on GaN. A change of insulator within one group's values was 0.63 eV off, against 1.03 eV for predicting no change, but among the metal oxides alone it was hardly better than predicting no change. Barriers for electrons failed the same check (1.6 eV off, no better than no change), and oxynitrides, the interface's own dipole and the other properties are unchecked.", "properties": {"barrier for holes": {"bar": "missed, with an error in a change of 0.63 eV, where 0.5 was allowed and predicting no change gives 1.03", "least_change_taken_as_resolved": "0.65 eV"}}, "failed": {"barrier for electrons": "an error in a change of 1.63 eV, against a bar of 0.50 and 1.60 for predicting no change"}}, "known_limit": "Against 12 measured cases on GaN and SiC, ten of this method's conduction edges were within about 0.8 eV, as often high as low. MgO's was about 3 eV too low, and that of an oxide of Al and Ti 1.5 eV too high. So a change in the barrier for electrons between insulators was no better than predicting none.", "caveats": ["By our own rule, a cell is partly crystallised if its cations' strongest Bragg peak is over half a perfect crystal's. Glassy ones have 0.15 to 0.4 of it, and some lie between.", "The hybrid's gaps of these glasses can miss those of real films by about 2 eV either way. Silica's is 9.9 eV against a measured 8.9 (Afanas'ev and Stesmans, 2000), and MgO's barriers on GaN are 2.3 eV for holes and 0.1 for electrons, against a measured 1.2 and 2.8 (Supardan and colleagues, 2019)."], "quench_ps": 13.8, "partly_crystallised": false, "density_g_cm3": 1.589, "optical_permittivity_zz": 1.91, "gap_ev": {"r2scan": 6.702, "hse06": 7.731, "dielectric_dependent_pbe0": 11.236, "dielectric_dependent_pbe0_with_vibrations": 10.822}, "cations": {"B": {"anions_around": 3.0, "median_bond_angstrom": 1.365}, "Si": {"anions_around": 4.0, "median_bond_angstrom": 1.616}}, "largest_force_left_ev_angstrom": 0.025, "structure_from_learned_potential": {"lattice_angstrom": [[12.405, 0.0, 0.0], [0.0, 12.405, 0.0], [0.0, 0.0, 12.405]], "sites_fractional": [["O", 0.8138, 0.3106, 0.9502], ["B", 0.7641, 0.0379, 0.975], ["B", 0.6526, 0.1951, 0.3114], ["O", 0.4764, 0.3344, 0.806], ["O", 0.2863, 0.2946, 0.7037], ["O", 0.3063, 0.9375, 0.0612], ["O", 0.2045, 0.5616, 0.1299], ["O", 0.0529, 0.4889, 0.5346], ["B", 0.8441, 0.9389, 0.122], ["O", 0.4627, 0.0894, 0.4571], ["B", 0.8675, 0.218, 0.9245], ["O", 0.4037, 0.7429, 0.5235], ["O", 0.336, 0.874, 0.8643], ["B", 0.2333, 0.843, 0.6621], ["O", 0.8753, 0.4229, 0.2311], ["O", 0.854, 0.0215, 0.5736], ["O", 0.0612, 0.7412, 0.1707], ["O", 0.0301, 0.8216, 0.3408], ["B", 0.5893, 0.2691, 0.1396], ["O", 0.962, 0.2296, 0.8686], ["O", 0.0881, 0.2234, 0.7288], ["O", 0.6604, 0.3601, 0.5328], ["Si", 0.3922, 0.8757, 0.9827], ["O", 0.9927, 0.9177, 0.5015], ["O", 0.5992, 0.2636, 0.3786], ["B", 0.5408, 0.2451, 0.8082], ["O", 0.2225, 0.1194, 0.5792], ["O", 0.5066, 0.9384, 0.9879], ["B", 0.2149, 0.6315, 0.3605], ["B", 0.8694, 0.646, 0.4299], ["B", 0.9826, 0.6077, 0.0316], ["B", 0.5739, 0.9832, 0.914], ["O", 0.5608, 0.4954, 0.7381], ["O", 0.7908, 0.7205, 0.4444], ["B", 0.2865, 0.4042, 0.6907], ["O", 0.5796, 0.1963, 0.561], ["B", 0.472, 0.4305, 0.7542], ["B", 0.6577, 0.493, 0.7904], ["O", 0.4149, 0.564, 0.0451], ["B", 0.2262, 0.8863, 0.8511], ["O", 0.3158, 0.3512, 0.2029], ["O", 0.3757, 0.4649, 0.7127], ["B", 0.1345, 0.4253, 0.5698], ["B", 0.4121, 0.0032, 0.4115], ["B", 0.5214, 0.1032, 0.5478], ["O", 0.1927, 0.7269, 0.308], ["O", 0.1803, 0.8492, 0.7585], ["Si", 0.814, 0.0445, 0.3232], ["O", 0.9541, 0.6458, 0.5007], ["B", 0.0955, 0.7651, 0.2725], ["O", 0.4761, 0.4549, 0.1877], ["O", 0.4818, 0.2675, 0.1657], ["O", 0.4747, 0.7109, 0.3211], ["B", 0.2547, 0.0365, 0.6482], ["O", 0.9569, 0.1792, 0.5295], ["B", 0.7308, 0.431, 0.4872], ["B", 0.2988, 0.7098, 0.5278], ["B", 0.2069, 0.9722, 0.0241], ["B", 0.9099, 0.1116, 0.6036], ["B", 0.9684, 0.7743, 0.1162], ["O", 0.8716, 0.5757, 0.3437], ["B", 0.1808, 0.6004, 0.029], ["O", 0.0577, 0.2373, 0.3793], ["O", 0.915, 0.1242, 0.3462], ["O", 0.6423, 0.2502, 0.85], ["O", 0.2525, 0.0802, 0.752], ["O", 0.6658, 0.4567, 0.8945], ["O", 0.1543, 0.0251, 0.2658], ["O", 0.809, 0.0106, 0.1984], ["B", 0.3655, 0.6571, 0.0131], ["B", 0.5285, 0.0509, 0.7366], ["O", 0.6232, 0.3226, 0.0508], ["O", 0.4615, 0.9064, 0.4051], ["O", 0.8287, 0.9408, 0.4015], ["O", 0.705, 0.1086, 0.3553], ["B", 0.612, 0.2712, 0.488], ["O", 0.6595, 0.2131, 0.2031], ["O", 0.1848, 0.5351, 0.3167], ["O", 0.1566, 0.3301, 0.5196], ["O", 0.1978, 0.4583, 0.6532], ["O", 0.9191, 0.8647, 0.1503], ["O", 0.0608, 0.4519, 0.2021], ["O", 0.2796, 0.9345, 0.6189], ["O", 0.4168, 0.7534, 0.0205], ["O", 0.7654, 0.4174, 0.3838], ["B", 0.8092, 0.5297, 0.6522], ["O", 0.6596, 0.0447, 0.9445], ["B", 0.0627, 0.8878, 0.4219], ["O", 0.2381, 0.2828, 0.3569], ["B", 0.2558, 0.2703, 0.2491], ["B", 0.9742, 0.1796, 0.4201], ["O", 0.918, 0.5451, 0.6596], ["O", 0.0807, 0.5954, 0.984], ["B", 0.9777, 0.5608, 0.5666], ["O", 0.3181, 0.0237, 0.3595], ["O", 0.6104, 0.7689, 0.4701], ["O", 0.2628, 0.6314, 0.4586], ["O", 0.521, 0.0286, 0.6288], ["O", 0.8358, 0.1189, 0.9581], ["Si", 0.4858, 0.7825, 0.4315], ["B", 0.1766, 0.0893, 0.1791], ["B", 0.8375, 0.4735, 0.3206], ["O", 0.55, 0.6264, 0.1676], ["B", 0.4225, 0.3585, 0.1825], ["O", 0.7692, 0.5138, 0.5489], ["B", 0.1495, 0.5167, 0.2134], ["B", 0.1489, 0.2831, 0.4199], ["B", 0.9892, 0.1954, 0.7688], ["O", 0.4988, 0.1512, 0.7722], ["O", 0.9159, 0.1366, 0.7103], ["O", 0.2317, 0.7489, 0.6054], ["B", 0.2143, 0.9922, 0.3521], ["B", 0.6891, 0.7277, 0.4045], ["O", 0.8027, 0.9448, 0.0212], ["O", 0.1638, 0.9315, 0.9304], ["B", 0.9565, 0.4669, 0.1695], ["O", 0.9285, 0.5259, 0.0815], ["Si", 0.2075, 0.1928, 0.6918], ["O", 0.1513, 0.0484, 0.0794], ["Si", 0.6869, 0.3362, 0.9391], ["O", 0.2618, 0.6507, 0.9738], ["B", 0.4792, 0.5494, 0.1332], ["B", 0.8897, 0.9551, 0.4926], ["O", 0.1654, 0.9282, 0.427], ["O", 0.5541, 0.9704, 0.8058], ["O", 0.7499, 0.5303, 0.7433], ["B", 0.5627, 0.6761, 0.2634], ["O", 0.6658, 0.6918, 0.3019], ["O", 0.9346, 0.7086, 0.0353], ["O", 0.2175, 0.1906, 0.1845]]}, "structure_after_r2scan": {"lattice_angstrom": [[12.261, -0.153, 0.295], [-0.153, 13.158, -0.225], [0.295, -0.225, 12.33]], "sites_fractional": [["O", 0.7863, 0.2188, 0.9805], ["B", 0.8025, 0.989, 0.9681], ["B", 0.6235, 0.1887, 0.3085], ["O", 0.475, 0.296, 0.8154], ["O", 0.2814, 0.2776, 0.6788], ["O", 0.3483, 0.9637, 0.0574], ["O", 0.2044, 0.6045, 0.1425], ["O", 0.1011, 0.5256, 0.5446], ["B", 0.8384, 0.9242, 0.1453], ["O", 0.438, 0.0767, 0.4509], ["B", 0.8726, 0.1645, 0.9393], ["O", 0.4118, 0.7743, 0.5301], ["O", 0.3575, 0.8947, 0.8573], ["B", 0.2183, 0.8579, 0.666], ["O", 0.8975, 0.4048, 0.2205], ["O", 0.8323, 0.0715, 0.5783], ["O", 0.0148, 0.7225, 0.239], ["O", 0.0042, 0.8393, 0.3895], ["B", 0.5668, 0.2776, 0.1505], ["O", 0.9565, 0.2105, 0.8801], ["O", 0.0733, 0.24, 0.7267], ["O", 0.6792, 0.312, 0.5309], ["Si", 0.4219, 0.8945, 0.9701], ["O", 0.9823, 0.9848, 0.5019], ["O", 0.5737, 0.2519, 0.3844], ["B", 0.5152, 0.2011, 0.8266], ["O", 0.1817, 0.1195, 0.5671], ["O", 0.544, 0.9425, 0.9592], ["B", 0.211, 0.6507, 0.3843], ["B", 0.8576, 0.6074, 0.4163], ["B", 0.9818, 0.6202, 0.0568], ["B", 0.6169, 0.9693, 0.8773], ["O", 0.5917, 0.4229, 0.7314], ["O", 0.7917, 0.6868, 0.4451], ["B", 0.3095, 0.3778, 0.666], ["O", 0.5527, 0.1817, 0.5623], ["B", 0.4919, 0.3755, 0.7483], ["B", 0.6894, 0.4135, 0.7781], ["O", 0.4137, 0.601, 0.0362], ["B", 0.2453, 0.9046, 0.8599], ["O", 0.3051, 0.396, 0.1844], ["O", 0.4087, 0.4153, 0.6952], ["B", 0.1569, 0.4393, 0.5576], ["B", 0.4148, 0.9812, 0.4086], ["B", 0.4952, 0.0924, 0.5422], ["O", 0.156, 0.7378, 0.3666], ["O", 0.1897, 0.868, 0.7739], ["Si", 0.7978, 0.0581, 0.3247], ["O", 0.9568, 0.602, 0.4632], ["B", 0.0586, 0.7654, 0.3309], ["O", 0.4775, 0.4832, 0.1569], ["O", 0.4678, 0.3089, 0.1913], ["O", 0.4828, 0.7221, 0.3244], ["B", 0.2066, 0.0406, 0.6345], ["O", 0.9289, 0.2214, 0.52], ["B", 0.7471, 0.3803, 0.4791], ["B", 0.3085, 0.7326, 0.5356], ["B", 0.244, 0.9924, 0.036], ["B", 0.8828, 0.1629, 0.6006], ["B", 0.9392, 0.7616, 0.1711], ["O", 0.8332, 0.5398, 0.3342], ["B", 0.1817, 0.6402, 0.0435], ["O", 0.0471, 0.2466, 0.3652], ["O", 0.8936, 0.1433, 0.3437], ["O", 0.6005, 0.1854, 0.8906], ["O", 0.2166, 0.0851, 0.7381], ["O", 0.7018, 0.365, 0.8716], ["O", 0.2494, 0.0942, 0.2812], ["O", 0.8075, 0.0101, 0.2031], ["B", 0.3713, 0.692, 0.0113], ["B", 0.5171, 0.0371, 0.724], ["O", 0.6106, 0.3161, 0.057], ["O", 0.4958, 0.9118, 0.402], ["O", 0.812, 0.9728, 0.4148], ["O", 0.6808, 0.11, 0.3454], ["B", 0.601, 0.2471, 0.4906], ["O", 0.6204, 0.2035, 0.2003], ["O", 0.1956, 0.5631, 0.3252], ["O", 0.1253, 0.3493, 0.5071], ["O", 0.2427, 0.4455, 0.6234], ["O", 0.8926, 0.8521, 0.1971], ["O", 0.0744, 0.4771, 0.2123], ["O", 0.2187, 0.9422, 0.6019], ["O", 0.4336, 0.7788, 0.0079], ["O", 0.7784, 0.3682, 0.3713], ["B", 0.8297, 0.4822, 0.6378], ["O", 0.7241, 0.9869, 0.8938], ["B", 0.0405, 0.9332, 0.4199], ["O", 0.2178, 0.3286, 0.3375], ["B", 0.248, 0.3145, 0.2304], ["B", 0.9549, 0.203, 0.4109], ["O", 0.9304, 0.5278, 0.6379], ["O", 0.0808, 0.6327, 0.0027], ["B", 0.9946, 0.5514, 0.5474], ["O", 0.3139, 0.9557, 0.3742], ["O", 0.6237, 0.7689, 0.4695], ["O", 0.2835, 0.6546, 0.4641], ["O", 0.4953, 0.0183, 0.6169], ["O", 0.8806, 0.0649, 0.9635], ["Si", 0.5017, 0.7942, 0.433], ["B", 0.222, 0.1286, 0.184], ["B", 0.8375, 0.438, 0.3094], ["O", 0.5517, 0.6477, 0.1594], ["B", 0.4158, 0.3979, 0.1738], ["O", 0.7891, 0.4608, 0.537], ["B", 0.157, 0.5486, 0.2237], ["B", 0.1292, 0.3075, 0.4041], ["B", 0.9717, 0.2155, 0.7712], ["O", 0.4681, 0.1209, 0.7732], ["O", 0.885, 0.1958, 0.7071], ["O", 0.2363, 0.7655, 0.6163], ["B", 0.2288, 0.0108, 0.3421], ["B", 0.6961, 0.7151, 0.4036], ["O", 0.8122, 0.913, 0.0396], ["O", 0.1914, 0.9493, 0.9489], ["B", 0.9728, 0.471, 0.1716], ["O", 0.9412, 0.528, 0.0894], ["Si", 0.1857, 0.193, 0.6803], ["O", 0.1925, 0.0642, 0.0997], ["Si", 0.6766, 0.2723, 0.9502], ["O", 0.2627, 0.6932, 0.9878], ["B", 0.4792, 0.5785, 0.1178], ["B", 0.874, 0.0052, 0.4997], ["O", 0.1244, 0.9807, 0.3655], ["O", 0.5842, 0.9756, 0.7729], ["O", 0.7815, 0.4588, 0.7342], ["B", 0.5689, 0.6856, 0.2605], ["O", 0.6731, 0.6884, 0.2979], ["O", 0.9199, 0.7049, 0.08], ["O", 0.227, 0.2306, 0.1662]]}, "run_times": ["r²SCAN and HSE06 on the channel's crystal in our DFT code (8 atoms): 8 s on 16 vCPUs (Intel Xeon).", "melt, quench and vibrations of the glass with PET-MAD, 6 runs (130 atoms): 2,673 to 3,858 s each on 4 vCPUs (AMD EPYC).", "r²SCAN relaxation of the glass in our DFT code, 6 runs (130 atoms): 301 to 851 s each on 16 vCPUs (AMD EPYC).", "levels of the glass in our DFT code, once with HSE06 and twice with dielectric-dependent PBE0, 6 runs (130 atoms): 257 to 444 s each on 16 vCPUs (AMD EPYC).", "melt and quench of the insulator on the channel with PET-MAD, 10 runs (300 atoms): 633 to 1,899 s each on 16 vCPUs (AMD EPYC, Intel Xeon).", "r²SCAN relaxation of the stack in our DFT code, 10 runs (396 atoms): 309 to 630 s each on 16 vCPUs (Intel Xeon)."]}